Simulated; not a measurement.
{"formula": "Zn2GaCr3Te8", "space_group": "R-3m", "property": "electronic permittivity and Born charges", "method": {"name": "HSE06 perturbation theory, with the ions held, on the structure from r²SCAN+rVV10", "program": "dft", "known_error": "In our tests of HSE06 on 15 magnetic insulators, beside four in which it gave no value or didn't finish, the electronic permittivity was typically 6% from the measured one, and no crystal's mean error was much over 10%, except in two compounds of Eu, whose values were 20 and 51% too high."}, "notes": ["HSE06, or a U, can also open a gap in a crystal that is really a metal, and an insulator's response then doesn't apply to it.", "The remaining notes are on the crystal's structure and ground state.", "The ground state's band edges weren't searched for again with spin–orbit coupling, so its gap with that may be too wide. The ground state's two gaps alone don't show whether spin–orbit coupling has inverted the bands.", "r²SCAN+rVV10 can give a metal moments that are too large, or that the real one lacks, and can choose the wrong order."], "caution": "Some of these results are doubtful; see the notes after them.", "structure": {"cell": {"a": 8.078, "c": 19.641}, "sites": [["Zn", "6c", 0, 0, 0.377], ["Ga", "3a", 0, 0, 0], ["Cr", "9d", 0.5, 0, 0.5], ["Te", "6c", 0, 0, 0.2417], ["Te", "18h", 0.156, 0.844, 0.0884]], "relaxed_in": "r²SCAN+rVV10", "starting_structure": "a calculated one, made by putting other elements into a structure from the Materials Project or the Crystallography Open Database and relaxing it with the learned potential PET-OMat"}, "values": {"electronic_permittivity": null, "refractive_index": null, "principal_refractive_indices": null, "birefringence": null, "reflectance_below_the_gap": null, "electronic_polarisability_Å3_per_formula_unit": null, "electronic_permittivity_tensor": null, "born_charges_e": null}, "ground_state": {"method": "r²SCAN+rVV10", "program": "dft", "energy_above_hull_meV_per_atom": 37, "magnetic_order": "antiferromagnetic"}, "notes_on_the_results": {"notes": ["No permittivity is given. In HSE06 this magnet came out with no gap, or almost none. Its states weren't searched in that functional, so that needn't be the lowest.", "The crystal has no gap in r²SCAN+rVV10, and a separate run found one of 0.09 eV in HSE06. Spin–orbit coupling, which is left out, may narrow or close this gap. In our tests on 257 tellurides, it took 0.2 eV off the gap in the median, and up to 0.6.", "The remaining notes are on the crystal's structure and ground state.", "The ground state's bands, in r²SCAN+rVV10, touch or overlap only slightly, and that functional can close a real gap."]}, "run_times": {"this_property": ["HSE06 single point (28 atoms, 16 k-points, spin-polarised): 4.0 min on 16 vCPUs (Intel Xeon)."]}}